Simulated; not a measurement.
{"formula": "Co3Al4", "space_group": "R-3m", "property": "electric field gradients and quadrupole couplings", "method": {"name": "r²SCAN", "program": "dft", "known_error": "In our tests on 74 crystals, none a known magnet or with a U, 83 quadrupole couplings lay typically 10% from the measured ones, but small ones can be far off, and in four salts with nearly degenerate d orbitals Fe's Mössbauer splittings were mostly 1.6 to 3 times too large."}, "notes": ["The gradients are for atoms at rest. Vzz is the tensor's principal value of largest size. A coupling is the size of eQVzz/h, for the isotope's tabulated quadrupole moment Q (Stone, IAEA, INDC(NDS)-0833, 2021). A site's number counts its element's sites in the structure's order.", "The gradients are those of the magnetic state, whose order, uneven filling of the orbitals or slight distortion can give a site a gradient or an asymmetry that the structure's symmetry forbids. Where it makes a site's atoms differ, the largest is given. An NQR line leaves out the hyperfine field of that order, which would split it.", "The remaining notes are on the crystal's structure and ground state.", "r²SCAN puts the magnetic metals Cr, Fe and Co too low in energy beside many of their compounds, so one that has been made can seem unstable, most of all where that element is among its competing phases.", "r²SCAN can give a metal moments that are too large, or that the real one lacks, and can choose the wrong order."], "caution": "Some of these results are doubtful; see the notes after them.", "structure": {"cell": {"a": 4.083, "c": 17.849}, "sites": [["Co", "3a", 0, 0, 0], ["Co", "6c", 0, 0, 0.4335], ["Al", "6c", 0, 0, 0.1333], ["Al", "6c", 0, 0, 0.2923]], "relaxed_in": "r²SCAN", "starting_structure": "a calculated one from the Open Quantum Materials Database"}, "values": {"sites": {"Co1": {"Vzz_1e21_V_per_m2": 1.37, "asymmetry": 0.0, "isotope": "59Co", "quadrupole_coupling_size_MHz": 13.9, "highest_NQR_line_MHz": 2.98}, "Co2": {"Vzz_1e21_V_per_m2": 1.38, "asymmetry": 0.0, "isotope": "59Co", "quadrupole_coupling_size_MHz": 14.0, "highest_NQR_line_MHz": 3.01}, "Al1": {"Vzz_1e21_V_per_m2": 0.46, "asymmetry": 0.0, "Vzz_axis": "along c (towards a neighbouring Co)", "isotope": "27Al", "quadrupole_coupling_size_MHz": 1.63, "highest_NQR_line_MHz": 0.489}, "Al2": {"Vzz_1e21_V_per_m2": 1.21, "asymmetry": 0.0, "Vzz_axis": "along c (towards a neighbouring Co)", "isotope": "27Al", "quadrupole_coupling_size_MHz": 4.28, "highest_NQR_line_MHz": 1.28}}}, "ground_state": {"method": "r²SCAN", "program": "dft", "energy_above_hull_meV_per_atom": 69, "magnetic_order": "ferromagnetic"}, "notes_on_the_results": {"notes": ["By Löwdin's projections, Al1's p orbital along the axis of Vzz holds 0.78 electrons, and the two across it 0.82 each on average; Al2's p orbital along the axis of Vzz holds 0.76 electrons, and the two across it 0.82 each on average. These counts move charge from anions to cations, so they compare only between sites with like neighbours, and to about 0.03 electron. In our tests an imbalance of under 0.2 electron followed the gradient poorly.", "At Co1 and Co2, a coarser mesh of k-points may change the gradient by up to a quarter, or by 0.04 × 10²¹ V/m² where it is small."]}, "run_times": {"this_property": ["r²SCAN single point with electric field gradients, 2 runs (7 atoms, spin-polarised): 35 s (2,560 k-points) and 58 s (5,324 k-points) on 16 vCPUs (AMD EPYC).", "r²SCAN single point (7 atoms, 1,323 k-points, spin-polarised): 64 s on 4 vCPUs (AMD EPYC).", "Together these used 29 vCPU-minutes."]}}